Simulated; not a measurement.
{"material": "IrSi on AlGaAs₂(001)", "family": "semiconductors under one contact", "design": {"semiconductor": "AlGaAs2", "face": "(001)", "contact": "IrSi"}, "name": "IrSi on AlGaAs₂(001)", "semiconductor": "AlGaAs2", "semiconductor_face": "(001)", "contact": "IrSi", "contact_structure": "MnP type", "contact_space_group": "Pnma", "spin": "none, so any magnetic order is left out", "terminating_element": null, "segregated_element": null, "method": "Periodic cells of alternating semiconductor and contact, each with two interfaces and its own orientation of the contact, which takes the strain. The learned potential PET-MAD chose each cell's endings and arrangement. Our DFT code then relaxed all but the semiconductor's middle in r²SCAN (PAW, 480 eV). A barrier joins r²SCAN's Fermi level to the bulk's HSE06 band edges through the electrostatic potential in that middle, with spin–orbit coupling in the valence edge. It and the interface energy are means of the cell's two interfaces. The interface energy is against the bulk semiconductor and the strained contact, whose strain energy is the learned potential's, at the chemical potentials given, which are in the middle of any range that is left free, and against the pure element for any added atoms. That with no reservoir has each cell at the potentials that favour it least, of those that the two crystals allow with the difference between the two mixed elements held as given. A relaxation has settled once its forces are under 0.12 eV/Å and the next step promises under 0.03 eV, or once they are under 0.35 eV/Å and two steps have gained under 0.03 eV.", "check_against_measurements": {"summary": "The calculated electron barriers were compared with 84 published values, for cleanly laid metals and a few silicides on 16 semiconductors, and their difference between two semiconductors under one contact was 0.42 eV off (root mean square), or 0.38 eV without two partly finished cases. Diamond, SiC, GaN and ZnO were then set aside, as their barriers had been 0.6 to 1.2 eV off in separate checks of changing the contact, and on the other eleven it was 0.30 eV off, against 0.58 eV for predicting none, with barriers that were 0.16 eV too low on average, and nearly 0.4 eV on ZnS, ZnTe and CdTe. The difference between two contacts on one III–V crystal was worse than predicting none, and so was that between two nitrides or other such compounds on Si or Ge. On Ge, counting a later comparison, six of the seven contacts that were calculated under 0.35 eV measure 0.49 to 0.60. The ordered alloys, InAs, GaSb, AlSb, AlP, BP, BAs, BeTe, CdSe, the polar faces of CdS, compound contacts on any of these but Si and Ge, hole barriers, interface energies and the effect of changing the face are unchecked.", "properties": {"electron barrier": {"bar": "missed, with an error in a change of 0.42 eV, against a bar of 0.40 and 1.50 for predicting no change, once two partly finished cases are counted", "least_change_taken_as_resolved": "0.45 eV"}}, "failed": {"a barrier's change between two contacts on one III–V crystal": "an error in a change of 0.22 eV, against a bar of 0.40 and 0.17 for predicting no change", "a barrier's change between two nitrides or other such compounds on Si or Ge": "an error in a change of 0.36 eV, against a bar of 0.40 and 0.26 for predicting no change"}}, "notes": ["arsenic's chemical potential is against its layers as r²SCAN relaxed them, which lie much further apart than in grey arsenic", "every interface is clean and at 0 K; the search lets the outer 3 to 4 Å of each crystal mix, which for a reactive metal can take up most or all of the contact, as that may be only 11 Å thick", "the search is short and can miss the lowest arrangement, and the barriers have no image lowering or band bending", "the k-mesh is shifted to leave out the zone's centre, so states at a band's very edge aren't sampled; a negative barrier means that the Fermi level lies in the band, and its size is rough", "VASP supplied the band edges' small steps from the k-mesh to the true extrema, and the spin–orbit shift", "the two mixed elements' chemical potentials differ as the energies of formation of AlAs and GaAs do, or as nearly as the contact allows", "AlGaAs₂ is an ordered crystal, which stands for the alloy with equal parts", "a parent compound's calculated gap is 0.2 to 0.4 eV too narrow, so this crystal's is probably narrower than the real alloy's"], "caution": "Some of these results are doubtful; see the notes after them.", "electron_barrier_eV": 0.94, "hole_barrier_eV": 0.8, "hse06_band_gap_eV": 1.74, "interface_energy_J_per_m2": 1.47, "interface_energy_with_no_reservoir_J_per_m2": 1.91, "values_are": "means over the cells", "cells_without_a_result": 0, "barrier_standard_error_eV": 0.08, "barrier_standard_error_is": "from the 0.14 eV by which such a contact's cells usually scatter", "chemical_potentials_against_the_elements_eV": {"Al": -0.79, "Ga": -0.45, "As": -0.45, "Ir": -0.73, "Si": -0.73}, "cells": [{"contact_face": "(110)", "contact_strains_percent": [1.3, -1.2], "area_angstrom2": 80.6, "formula": "Al20As45Ga25Ir40Si39", "electron_barrier_eV": 1.03, "hole_barrier_eV": 0.71, "interface_energy_J_per_m2": 1.4, "rough_electron_barriers_at_the_semiconductors_upper_and_lower_faces_from_the_field_in_its_middle_eV": [1.1, 0.95], "k_mesh": [4, 4, 1], "largest_force_eV_per_angstrom": 0.08, "relaxation_settled": true, "thickest_mixed_layer_angstrom": 0.0, "contact_atoms": 79, "contact_atoms_over_3.6_angstrom_from_the_semiconductors": 50, "structure_from_the_learned_potential": {"lattice_angstrom": [[4.015, 8.029, 0.0], [-8.029, 4.015, 0.0], [3.793, 0.5, 39.538]], "species": ["Si", "Si", "Si", "Si", "Ir", "Ir", "Ir", "Ir", "Si", "Si", "Si", "Si", "Ir", "Ir", "Ir", "Ir", "Si", "Ga", "Ga", "Ga", "Ga", "Ga", "As", "As", "As", "As", "As", "Al", "Al", "Al", "Al", "Al", "As", "As", "As", "As", "As", "Ga", "Ga", "Ga", "Ga", "Ga", "As", "As", "As", "As", "As", "Al", "Al", "Al", "Al", "Al", "As", "As", "As", "As", "As", "Ga", "Ga", "Ga", "Ga", "Ga", "As", "As", "As", "As", "As", "Al", "Al", "Al", "Al", "Al", "As", "As", "As", "As", "As", "Ga", "Ga", "Ga", "Ga", "Ga", "As", "As", "As", "As", "As", "Al", "Al", "Al", "Al", "Al", "As", "As", "As", "As", "As", "Ga", "Ga", "Ga", "Ga", "Ga", "As", "As", "As", "As", "As", "Si", "Si", "Ir", "Ir", "Ir", "Ir", "Si", "Si", "Si", "Si", "Ir", "Ir", "Ir", "Ir", "Si", "Si", "Si", "Si", "Ir", "Ir", "Ir", "Ir", "Si", "Si", "Si", "Si", "Ir", "Ir", "Ir", "Ir", "Si", "Si", "Si", "Si", "Ir", "Ir", "Ir", "Ir", "Si", "Si", "Si", "Si", "Ir", "Ir", "Ir", "Ir", "Si", "Si", "Si", "Si", "Ir", "Ir", "Ir", "Ir", "Si", "Si", "Si", "Si", "Ir", "Ir", "Ir", "Ir"], "cartesian_positions_angstrom": [[-1.687, 9.535, -16.242], [0.223, 3.372, -16.267], [-0.209, 7.259, -15.906], [-6.21, 5.225, -15.833], [-2.546, 7.416, -15.548], [1.358, 5.411, -15.517], [-0.596, 1.307, -15.324], [-4.528, 3.434, -15.302], [3.174, 6.965, -14.926], [-2.618, 5.025, -14.846], [-4.703, 8.361, -14.75], [-2.712, 2.172, -14.396], [-4.661, 6.077, -14.246], [-2.965, 9.781, -14.15], [-0.922, 3.71, -13.923], [1.102, 7.86, -13.972], [-1.182, 8.284, -13.542], [1.035, 2.228, -13.459], [0.609, 5.453, -13.084], [-4.3, 4.241, -12.683], [-3.826, 11.364, -12.488], [-4.048, 7.804, -12.419], [-2.056, 3.929, -11.67], [2.037, 7.964, -11.556], [-1.937, 7.926, -11.271], [1.906, 4.213, -11.232], [-6.049, 4.063, -11.062], [-1.981, 1.987, -10.146], [-1.939, 5.843, -10.021], [1.987, 6.153, -9.854], [-6.097, 6.168, -9.829], [-1.985, 9.979, -9.834], [-3.978, 6.027, -8.581], [-3.928, 1.984, -8.567], [-0.094, 2.03, -8.517], [-0.028, 6.016, -8.486], [-4.017, 10.057, -8.473], [-4.005, 4.014, -7.142], [-0.001, 8.037, -7.093], [-4.001, 8.015, -7.098], [-0.019, 4.021, -7.068], [0.008, 0.023, -7.075], [-5.999, 4.02, -5.681], [2.012, 4.002, -5.674], [2.007, 8.027, -5.662], [-2.028, 4.019, -5.662], [-2.003, 8.037, -5.664], [-2.007, 10.037, -4.256], [-6.022, 6.022, -4.256], [2.007, 6.022, -4.256], [-2.007, 2.007, -4.256], [-2.007, 6.022, -4.256], [0.0, 10.037, -2.844], [-4.015, 6.022, -2.844], [-4.015, 10.037, -2.844], [0.0, 2.007, -2.844], [0.0, 6.022, -2.844], [-4.015, 4.015, -1.422], [-4.015, 8.029, -1.422], [0.0, 0.0, -1.422], [0.0, 4.015, -1.422], [0.0, 8.029, -1.422], [-6.022, 4.015, 0.0], [2.007, 4.015, 0.0], [2.007, 8.029, 0.0], [-2.007, 4.015, 0.0], [-2.007, 8.029, 0.0], [-2.007, 10.037, 1.411], [-6.022, 6.022, 1.411], [2.007, 6.022, 1.411], [-2.007, 2.007, 1.411], [-2.007, 6.022, 1.411], [0.0, 10.037, 2.822], [-4.015, 6.022, 2.822], [-4.015, 10.037, 2.822], [0.0, 2.007, 2.822], [0.0, 6.022, 2.822], [-4.015, 4.015, 4.245], [-4.015, 8.029, 4.245], [0.0, 0.0, 4.245], [0.0, 4.015, 4.245], [0.0, 8.029, 4.245], [-6.036, 4.074, 5.651], [2.014, 4.02, 5.696], [2.005, 8.023, 5.691], [-1.99, 3.993, 5.649], [-2.012, 7.971, 5.682], [-2.062, 10.059, 6.951], [-1.95, 2.019, 7.086], [1.941, 6.022, 7.124], [-1.952, 5.936, 7.122], [-6.018, 6.045, 7.145], [-0.062, 9.984, 8.31], [-4.018, 10.116, 8.428], [-3.951, 5.851, 8.512], [0.008, 2.23, 8.593], [-0.009, 5.905, 8.67], [-3.843, 8.009, 9.626], [-0.025, 0.146, 9.803], [-0.133, 8.055, 9.788], [-4.124, 3.746, 9.926], [0.091, 4.077, 10.477], [1.907, 8.466, 11.064], [-5.587, 7.822, 11.231], [-2.103, 8.163, 11.3], [-6.101, 4.03, 11.342], [-2.549, 2.75, 11.709], [-5.032, 9.865, 12.494], [-2.594, 6.029, 12.457], [-0.97, 4.161, 12.752], [-2.653, 10.108, 12.896], [-5.094, 5.947, 12.884], [1.283, 7.594, 13.174], [-4.967, 3.609, 13.582], [0.887, 5.349, 13.635], [0.777, 2.709, 13.665], [-0.829, 8.81, 13.768], [-3.054, 2.363, 14.184], [-5.083, 8.361, 14.45], [-1.136, 6.386, 14.404], [-7.025, 4.408, 14.563], [-3.56, 6.494, 14.774], [2.622, 8.477, 14.822], [-3.917, 10.341, 15.186], [-1.928, 4.297, 15.209], [-2.342, 8.517, 15.628], [-0.387, 2.434, 15.796], [-4.311, 4.43, 15.773], [1.66, 6.426, 15.81], [-0.452, 9.994, 16.205], [1.475, 3.942, 16.254], [-6.449, 5.327, 16.683], [-0.462, 7.344, 16.632], [-2.548, 10.869, 17.151], [-0.581, 4.858, 17.164], [-4.582, 6.852, 17.126], [1.428, 8.879, 17.126], [-2.961, 4.948, 17.676], [3.073, 6.994, 17.666], [-3.414, 8.8, 17.988], [-1.419, 2.785, 18.056], [-1.83, 6.919, 18.551], [0.196, 0.881, 18.597], [-3.815, 2.893, 18.589], [2.177, 4.944, 18.497], [0.049, 8.45, 19.041], [-5.978, 6.47, 19.068], [-5.903, 3.782, 19.449], [0.08, 5.789, 19.448], [-2.058, 9.333, 19.934], [-0.05, 3.31, 19.954], [-4.062, 5.327, 19.958], [1.954, 7.339, 19.948], [-2.448, 3.438, 20.478], [-4.478, 9.468, 20.422], [-2.949, 7.276, 20.81], [-0.885, 1.271, 20.88], [-1.305, 5.374, 21.378], [-3.315, 11.43, 21.345], [0.726, 9.408, 21.35], [-5.353, 7.412, 21.31], [0.551, 6.909, 21.839], [-5.455, 4.974, 21.907], [-1.375, 10.303, 22.186], [0.61, 4.27, 22.294], [-1.574, 7.818, 22.682], [0.49, 1.793, 22.842], [-3.532, 3.796, 22.772], [2.498, 5.776, 22.714]]}, "structure_relaxed_in_r2scan": {"lattice_angstrom": [[4.015, 8.029, 0.0], [-8.029, 4.015, 0.0], [3.712, 0.608, 39.471]], "species": ["Si", "Si", "Si", "Si", "Ir", "Ir", "Ir", "Ir", "Si", "Si", "Si", "Si", "Ir", "Ir", "Ir", "Ir", "Si", "Ga", "Ga", "Ga", "Ga", "Ga", "As", "As", "As", "As", "As", "Al", "Al", "Al", "Al", "Al", "As", "As", "As", "As", "As", "Ga", "Ga", "Ga", "Ga", "Ga", "As", "As", "As", "As", "As", "Al", "Al", "Al", "Al", "Al", "As", "As", "As", "As", "As", "Ga", "Ga", "Ga", "Ga", "Ga", "As", "As", "As", "As", "As", "Al", "Al", "Al", "Al", "Al", "As", "As", "As", "As", "As", "Ga", "Ga", "Ga", "Ga", "Ga", "As", "As", "As", "As", "As", "Al", "Al", "Al", "Al", "Al", "As", "As", "As", "As", "As", "Ga", "Ga", "Ga", "Ga", "Ga", "As", "As", "As", "As", "As", "Si", "Si", "Ir", "Ir", "Ir", "Ir", "Si", "Si", "Si", "Si", "Ir", "Ir", "Ir", "Ir", "Si", "Si", "Si", "Si", "Ir", "Ir", "Ir", "Ir", "Si", "Si", "Si", "Si", "Ir", "Ir", "Ir", "Ir", "Si", "Si", "Si", "Si", "Ir", "Ir", "Ir", "Ir", "Si", "Si", "Si", "Si", "Ir", "Ir", "Ir", "Ir", "Si", "Si", "Si", "Si", "Ir", "Ir", "Ir", "Ir", "Si", "Si", "Si", "Si", "Ir", "Ir", "Ir", "Ir"], "cartesian_positions_angstrom": [[-1.616, 9.524, -16.245], [0.272, 3.336, -16.281], [-0.193, 7.243, -15.879], [-6.183, 5.235, -15.822], [-2.537, 7.403, -15.537], [1.383, 5.417, -15.499], [-0.549, 1.296, -15.276], [-4.514, 3.465, -15.292], [3.163, 6.976, -14.911], [-2.64, 5.052, -14.838], [-4.65, 8.393, -14.73], [-2.679, 2.216, -14.378], [-4.656, 6.118, -14.191], [-2.913, 9.841, -14.21], [-0.888, 3.751, -13.999], [1.11, 7.935, -13.972], [-1.211, 8.253, -13.521], [1.029, 2.179, -13.418], [0.623, 5.489, -13.105], [-4.317, 4.236, -12.673], [-3.822, 11.369, -12.498], [-4.09, 7.847, -12.376], [-2.051, 3.925, -11.703], [2.04, 7.95, -11.554], [-1.964, 7.905, -11.256], [1.847, 4.204, -11.208], [-6.052, 4.046, -11.045], [-1.992, 1.983, -10.17], [-1.947, 5.82, -10.024], [1.969, 6.146, -9.832], [-6.099, 6.15, -9.812], [-2.004, 9.955, -9.83], [-3.977, 6.023, -8.57], [-3.935, 1.987, -8.572], [-0.11, 2.025, -8.517], [-0.045, 6.016, -8.468], [-4.028, 10.044, -8.461], [-4.018, 4.009, -7.138], [-0.013, 8.043, -7.091], [-4.01, 8.01, -7.087], [-0.026, 4.013, -7.066], [0.001, 0.02, -7.075], [-6.01, 4.019, -5.682], [2.002, 3.998, -5.674], [1.999, 8.026, -5.669], [-2.036, 4.019, -5.667], [-2.01, 8.04, -5.664], [-2.007, 10.037, -4.256], [-6.022, 6.022, -4.256], [2.007, 6.022, -4.256], [-2.007, 2.007, -4.256], [-2.007, 6.022, -4.256], [0.0, 10.037, -2.844], [-4.015, 6.022, -2.844], [-4.015, 10.037, -2.844], [0.0, 2.007, -2.844], [0.0, 6.022, -2.844], [-4.015, 4.015, -1.422], [-4.015, 8.029, -1.422], [0.0, 0.0, -1.422], [0.0, 4.015, -1.422], [0.0, 8.029, -1.422], [-6.022, 4.015, 0.0], [2.007, 4.015, 0.0], [2.007, 8.029, 0.0], [-2.007, 4.015, 0.0], [-2.007, 8.029, 0.0], [-2.007, 10.037, 1.411], [-6.022, 6.022, 1.411], [2.007, 6.022, 1.411], [-2.007, 2.007, 1.411], [-2.007, 6.022, 1.411], [0.0, 10.037, 2.822], [-4.015, 6.022, 2.822], [-4.015, 10.037, 2.822], [0.0, 2.007, 2.822], [0.0, 6.022, 2.822], [-4.015, 4.015, 4.245], [-4.015, 8.029, 4.245], [0.0, 0.0, 4.245], [0.0, 4.015, 4.245], [0.0, 8.029, 4.245], [-6.034, 4.057, 5.646], [2.017, 4.007, 5.687], [2.007, 8.006, 5.681], [-1.991, 3.981, 5.642], [-2.011, 7.958, 5.679], [-2.056, 10.042, 6.963], [-1.951, 1.997, 7.081], [1.946, 6.004, 7.124], [-1.94, 5.919, 7.124], [-6.013, 6.026, 7.14], [-0.051, 9.958, 8.314], [-4.014, 10.091, 8.43], [-3.947, 5.813, 8.501], [0.015, 2.189, 8.584], [0.004, 5.874, 8.669], [-3.824, 7.976, 9.618], [-0.025, 0.106, 9.816], [-0.115, 8.019, 9.803], [-4.144, 3.723, 9.931], [0.097, 4.019, 10.476], [1.916, 8.49, 11.068], [-5.569, 7.758, 11.204], [-2.089, 8.108, 11.283], [-6.111, 3.966, 11.344], [-2.539, 2.777, 11.693], [-5.032, 9.764, 12.468], [-2.554, 6.005, 12.446], [-0.949, 4.162, 12.775], [-2.656, 10.045, 12.918], [-5.061, 5.892, 12.921], [1.318, 7.578, 13.174], [-4.986, 3.558, 13.563], [0.896, 5.328, 13.634], [0.834, 2.747, 13.742], [-0.811, 8.778, 13.779], [-3.044, 2.323, 14.197], [-5.102, 8.304, 14.459], [-1.098, 6.404, 14.41], [-7.044, 4.388, 14.565], [-3.505, 6.509, 14.757], [2.62, 8.485, 14.83], [-3.95, 10.325, 15.18], [-1.935, 4.286, 15.209], [-2.365, 8.527, 15.646], [-0.392, 2.427, 15.827], [-4.317, 4.466, 15.707], [1.659, 6.416, 15.808], [-0.458, 10.017, 16.186], [1.457, 3.94, 16.27], [-6.433, 5.34, 16.666], [-0.441, 7.385, 16.617], [-2.544, 10.91, 17.144], [-0.596, 4.901, 17.126], [-4.586, 6.873, 17.115], [1.431, 8.915, 17.106], [-2.977, 4.97, 17.631], [3.063, 7.032, 17.643], [-3.444, 8.843, 17.972], [-1.426, 2.843, 18.058], [-1.866, 6.972, 18.507], [0.176, 0.916, 18.6], [-3.824, 2.923, 18.58], [2.148, 4.979, 18.468], [0.026, 8.483, 19.004], [-5.997, 6.502, 19.034], [-5.903, 3.842, 19.424], [0.048, 5.837, 19.414], [-2.065, 9.413, 19.898], [-0.06, 3.353, 19.974], [-4.062, 5.372, 19.939], [1.935, 7.386, 19.929], [-2.461, 3.488, 20.45], [-4.488, 9.538, 20.382], [-2.974, 7.356, 20.767], [-0.928, 1.322, 20.846], [-1.341, 5.437, 21.368], [-3.359, 11.508, 21.322], [0.692, 9.454, 21.34], [-5.39, 7.494, 21.225], [0.514, 6.958, 21.791], [-5.486, 5.066, 21.859], [-1.407, 10.39, 22.136], [0.596, 4.345, 22.244], [-1.604, 7.909, 22.651], [0.459, 1.891, 22.811], [-3.567, 3.874, 22.74], [2.463, 5.836, 22.703]]}}, {"contact_face": "(001)", "contact_strains_percent": [4.7, 2.5], "area_angstrom2": 96.7, "formula": "Al32As48Ga24Ir40Si36", "electron_barrier_eV": 0.79, "hole_barrier_eV": 0.95, "interface_energy_J_per_m2": 1.39, "rough_electron_barriers_at_the_semiconductors_upper_and_lower_faces_from_the_field_in_its_middle_eV": [0.86, 0.72], "k_mesh": [6, 2, 1], "largest_force_eV_per_angstrom": 0.047, "relaxation_settled": true, "thickest_mixed_layer_angstrom": 0.0, "contact_atoms": 76, "contact_atoms_over_3.6_angstrom_from_the_semiconductors": 37, "structure_from_the_learned_potential": {"lattice_angstrom": [[4.015, 4.015, 0.0], [-12.044, 12.044, 0.0], [1.05, -4.649, 35.722]], "species": ["Si", "Si", "Si", "Si", "Si", "Si", "Si", "Si", "Si", "Si", "Ir", "Ir", "Ir", "Si", "Ir", "Ir", "Ir", "Ir", "Ir", "Ir", "Ir", "Si", "Si", "Al", "Al", "Al", "Al", "Al", "Al", "Al", "As", "As", "As", "As", "As", "As", "Ga", "Ga", "Ga", "Ga", "Ga", "Ga", "As", "As", "As", "As", "As", "As", "Al", "Al", "Al", "Al", "Al", "Al", "As", "As", "As", "As", "As", "As", "Ga", "Ga", "Ga", "Ga", "Ga", "Ga", "As", "As", "As", "As", "As", "As", "Al", "Al", "Al", "Al", "Al", "Al", "As", "As", "As", "As", "As", "As", "Ga", "Ga", "Ga", "Ga", "Ga", "Ga", "As", "As", "As", "As", "As", "As", "Al", "Al", "Al", "Al", "Al", "Al", "As", "As", "As", "As", "As", "As", "Ga", "Ga", "Ga", "Ga", "Ga", "Ga", "As", "As", "As", "As", "As", "As", "Al", "Al", "Al", "Al", "Al", "Al", "Al", "Si", "Si", "Ir", "Ir", "Ir", "Ir", "Ir", "Ir", "Ir", "Ir", "Si", "Ir", "Ir", "Si", "Si", "Si", "Si", "Si", "Si", "Si", "Si", "Si", "Si", "Ir", "Ir", "Ir", "Ir", "Ir", "Ir", "Ir", "Ir", "Ir", "Ir", "Si", "Si", "Si", "Si", "Si", "Si", "Si", "Si", "Si", "Si", "Ir", "Ir", "Ir", "Ir", "Ir", "Ir", "Ir", "Ir", "Ir", "Ir"], "cartesian_positions_angstrom": [[-6.711, 10.04, -13.981], [-4.211, 7.61, -13.934], [-9.063, 12.616, -13.878], [-1.75, 5.214, -13.865], [0.529, 2.841, -13.84], [0.145, 0.225, -13.063], [-2.167, 2.355, -13.006], [-6.934, 7.348, -12.989], [-9.411, 9.981, -12.917], [-4.31, 5.054, -12.755], [-0.584, 6.638, -12.358], [-7.81, 13.877, -12.242], [-2.679, 8.812, -12.13], [-4.81, 9.677, -12.016], [-7.196, 9.388, -11.733], [1.961, 4.008, -11.746], [-4.99, 7.193, -11.693], [-2.245, 4.241, -11.646], [-5.691, 11.89, -11.678], [-0.104, 2.168, -11.661], [-10.089, 12.067, -11.571], [-7.908, 11.638, -11.253], [-0.116, 4.813, -10.941], [-2.621, 6.625, -10.84], [3.937, 3.89, -10.253], [-9.982, 14.045, -10.095], [-6.022, 13.901, -10.136], [-2.094, 2.18, -10.073], [-2.252, 9.854, -9.972], [-5.915, 10.448, -9.677], [-4.054, 6.142, -8.799], [-0.091, 5.923, -8.668], [0.007, 1.997, -8.544], [-8.053, 10.008, -8.526], [-7.996, 14.057, -8.462], [-3.995, 10.05, -8.31], [-4.013, 4.065, -7.3], [0.001, 4.064, -7.086], [-4.023, 7.948, -7.088], [-8.062, 11.998, -7.058], [-0.005, -0.002, -7.039], [-7.979, 8.073, -6.995], [-6.032, 12.058, -5.665], [-10.044, 12.053, -5.646], [-1.965, 8.015, -5.738], [-5.982, 8.029, -5.624], [1.996, 4.008, -5.66], [-2.048, 4.012, -5.735], [-6.022, 10.037, -4.256], [-10.037, 10.037, -4.256], [-2.007, 6.022, -4.256], [-6.022, 6.022, -4.256], [2.007, 2.007, -4.256], [-2.007, 2.007, -4.256], [-4.015, 10.037, -2.844], [-8.029, 10.037, -2.844], [0.0, 6.022, -2.844], [-4.015, 6.022, -2.844], [-8.029, 14.051, -2.844], [0.0, 2.007, -2.844], [-8.029, 8.029, -1.422], [-8.029, 12.044, -1.422], [-4.015, 4.015, -1.422], [-4.015, 8.029, -1.422], [0.0, 0.0, -1.422], [0.0, 4.015, -1.422], [-6.022, 12.044, 0.0], [-10.037, 12.044, 0.0], [-2.007, 8.029, 0.0], [-6.022, 8.029, 0.0], [2.007, 4.015, 0.0], [-2.007, 4.015, 0.0], [-6.022, 10.037, 1.411], [-10.037, 10.037, 1.411], [-2.007, 6.022, 1.411], [-6.022, 6.022, 1.411], [2.007, 2.007, 1.411], [-2.007, 2.007, 1.411], [-4.015, 10.037, 2.822], [-8.029, 10.037, 2.822], [0.0, 6.022, 2.822], [-4.015, 6.022, 2.822], [-8.029, 14.051, 2.822], [0.0, 2.007, 2.822], [-8.029, 8.029, 4.245], [-8.029, 12.044, 4.245], [-4.015, 4.015, 4.245], [-4.015, 8.029, 4.245], [0.0, 0.0, 4.245], [0.0, 4.015, 4.245], [-6.023, 12.044, 5.69], [-10.034, 12.017, 5.679], [-2.009, 8.044, 5.669], [-6.031, 8.057, 5.67], [2.017, 3.992, 5.684], [-2.004, 4.003, 5.655], [-2.042, 6.015, 7.035], [-1.958, 2.003, 7.06], [-2.037, 10.069, 7.064], [-10.025, 14.013, 7.085], [-10.011, 10.025, 7.123], [-6.057, 10.045, 7.119], [0.002, 6.014, 8.39], [-4.041, 6.068, 8.457], [-4.03, 10.064, 8.499], [-8.026, 13.985, 8.52], [0.033, 1.966, 8.533], [-8.037, 10.024, 8.602], [-0.088, 8.019, 9.766], [0.052, 4.052, 9.835], [-8.008, 15.966, 9.93], [-4.03, 8.075, 9.921], [-7.955, 12.042, 10.038], [-3.998, 12.004, 10.02], [-2.047, 4.06, 11.064], [-1.97, 8.079, 11.362], [-5.987, 7.955, 11.376], [1.98, 4.106, 11.478], [-10.045, 12.113, 11.432], [-5.962, 11.938, 11.529], [-2.371, 5.947, 12.504], [-1.991, 2.331, 12.702], [-9.989, 10.092, 12.894], [-5.771, 6.06, 12.994], [0.146, 0.424, 13.166], [-6.022, 9.744, 13.088], [1.669, 2.76, 13.624], [-8.508, 12.09, 14.103], [-3.503, 7.936, 14.175], [-6.018, 12.115, 14.402], [-8.089, 14.382, 14.51], [-3.903, 10.129, 14.449], [-3.734, 5.679, 14.546], [-1.268, 7.195, 14.582], [0.885, 5.0, 14.516], [-0.619, 2.549, 14.711], [-7.845, 10.002, 14.81], [-1.523, 4.751, 14.829], [-5.739, 7.843, 15.095], [-10.455, 12.712, 15.228], [3.079, 4.368, 15.73], [-1.845, 9.444, 15.748], [0.778, 6.964, 15.801], [-6.127, 14.182, 15.768], [-4.101, 11.909, 15.944], [-6.68, 11.454, 16.607], [-4.483, 9.116, 16.688], [-9.13, 13.907, 16.812], [-1.852, 6.778, 16.881], [0.43, 4.135, 16.699], [-9.057, 11.402, 17.445], [0.314, 1.782, 17.532], [-1.975, 4.305, 17.31], [-4.358, 6.539, 17.479], [-6.853, 9.12, 17.571], [-7.09, 13.413, 17.945], [2.361, 3.824, 17.993], [0.177, 6.172, 18.08], [-2.543, 8.759, 17.992], [-4.787, 11.062, 18.069], [-11.088, 11.884, 18.765], [-1.496, 2.331, 18.903], [-3.939, 4.66, 18.821], [-6.266, 7.17, 18.854], [-8.714, 9.565, 18.939], [-8.419, 12.224, 19.632], [1.161, 2.494, 19.723], [-1.194, 5.009, 19.703], [-3.633, 7.344, 19.673], [-6.1, 9.787, 19.824], [-8.361, 14.664, 20.483], [1.361, 5.005, 20.632], [-1.187, 7.431, 20.434], [-3.61, 10.008, 20.604], [-6.015, 12.293, 20.509], [-10.3, 12.572, 21.054], [-0.722, 3.145, 21.001], [-3.2, 5.427, 21.214], [-5.436, 7.838, 21.093], [-8.123, 10.376, 21.145]]}, "structure_relaxed_in_r2scan": {"lattice_angstrom": [[4.015, 4.015, 0.0], [-12.044, 12.044, 0.0], [1.132, -4.62, 35.635]], "species": ["Si", "Si", "Si", "Si", "Si", "Si", "Si", "Si", "Si", "Si", "Ir", "Ir", "Ir", "Si", "Ir", "Ir", "Ir", "Ir", "Ir", "Ir", "Ir", "Si", "Si", "Al", "Al", "Al", "Al", "Al", "Al", "Al", "As", "As", "As", "As", "As", "As", "Ga", "Ga", "Ga", "Ga", "Ga", "Ga", "As", "As", "As", "As", "As", "As", "Al", "Al", "Al", "Al", "Al", "Al", "As", "As", "As", "As", "As", "As", "Ga", "Ga", "Ga", "Ga", "Ga", "Ga", "As", "As", "As", "As", "As", "As", "Al", "Al", "Al", "Al", "Al", "Al", "As", "As", "As", "As", "As", "As", "Ga", "Ga", "Ga", "Ga", "Ga", "Ga", "As", "As", "As", "As", "As", "As", "Al", "Al", "Al", "Al", "Al", "Al", "As", "As", "As", "As", "As", "As", "Ga", "Ga", "Ga", "Ga", "Ga", "Ga", "As", "As", "As", "As", "As", "As", "Al", "Al", "Al", "Al", "Al", "Al", "Al", "Si", "Si", "Ir", "Ir", "Ir", "Ir", "Ir", "Ir", "Ir", "Ir", "Si", "Ir", "Ir", "Si", "Si", "Si", "Si", "Si", "Si", "Si", "Si", "Si", "Si", "Ir", "Ir", "Ir", "Ir", "Ir", "Ir", "Ir", "Ir", "Ir", "Ir", "Si", "Si", "Si", "Si", "Si", "Si", "Si", "Si", "Si", "Si", "Ir", "Ir", "Ir", "Ir", "Ir", "Ir", "Ir", "Ir", "Ir", "Ir"], "cartesian_positions_angstrom": [[-6.809, 10.075, -14.026], [-4.242, 7.645, -13.943], [-9.166, 12.683, -13.856], [-1.787, 5.318, -13.87], [0.444, 2.882, -13.714], [0.119, 0.273, -13.015], [-2.293, 2.275, -12.846], [-7.088, 7.358, -12.927], [-9.477, 10.048, -12.918], [-4.391, 5.087, -12.778], [-0.694, 6.69, -12.294], [-7.838, 13.937, -12.251], [-2.732, 8.889, -12.117], [-4.869, 9.734, -12.028], [-7.273, 9.448, -11.776], [1.963, 4.024, -11.727], [-5.087, 7.33, -11.729], [-2.322, 4.278, -11.67], [-5.728, 11.934, -11.678], [-0.137, 2.192, -11.519], [-10.124, 12.133, -11.503], [-7.954, 11.701, -11.291], [-0.147, 4.823, -10.985], [-2.799, 6.654, -10.919], [3.904, 3.871, -10.235], [-9.996, 14.049, -10.006], [-6.032, 13.968, -10.135], [-2.137, 2.231, -10.046], [-2.203, 9.888, -9.98], [-5.948, 10.441, -9.709], [-4.028, 6.083, -8.743], [-0.079, 5.915, -8.632], [0.009, 2.038, -8.515], [-8.076, 10.007, -8.519], [-7.978, 14.053, -8.434], [-4.006, 10.052, -8.353], [-4.024, 4.036, -7.27], [0.009, 4.077, -7.062], [-4.021, 7.946, -7.108], [-8.05, 11.99, -7.046], [0.0, 0.005, -7.041], [-7.983, 8.055, -7.011], [-6.021, 12.051, -5.657], [-10.042, 12.053, -5.642], [-1.977, 8.017, -5.723], [-5.984, 8.029, -5.633], [2.006, 4.009, -5.646], [-2.051, 4.011, -5.715], [-6.022, 10.037, -4.256], [-10.037, 10.037, -4.256], [-2.007, 6.022, -4.256], [-6.022, 6.022, -4.256], [2.007, 2.007, -4.256], [-2.007, 2.007, -4.256], [-4.015, 10.037, -2.844], [-8.029, 10.037, -2.844], [0.0, 6.022, -2.844], [-4.015, 6.022, -2.844], [-8.029, 14.051, -2.844], [0.0, 2.007, -2.844], [-8.029, 8.029, -1.422], [-8.029, 12.044, -1.422], [-4.015, 4.015, -1.422], [-4.015, 8.029, -1.422], [0.0, 0.0, -1.422], [0.0, 4.015, -1.422], [-6.022, 12.044, 0.0], [-10.037, 12.044, 0.0], [-2.007, 8.029, 0.0], [-6.022, 8.029, 0.0], [2.007, 4.015, 0.0], [-2.007, 4.015, 0.0], [-6.022, 10.037, 1.411], [-10.037, 10.037, 1.411], [-2.007, 6.022, 1.411], [-6.022, 6.022, 1.411], [2.007, 2.007, 1.411], [-2.007, 2.007, 1.411], [-4.015, 10.037, 2.822], [-8.029, 10.037, 2.822], [0.0, 6.022, 2.822], [-4.015, 6.022, 2.822], [-8.029, 14.051, 2.822], [0.0, 2.007, 2.822], [-8.029, 8.029, 4.245], [-8.029, 12.044, 4.245], [-4.015, 4.015, 4.245], [-4.015, 8.029, 4.245], [0.0, 0.0, 4.245], [0.0, 4.015, 4.245], [-6.023, 12.034, 5.679], [-10.041, 12.006, 5.66], [-2.005, 8.035, 5.664], [-6.031, 8.045, 5.661], [2.014, 3.99, 5.671], [-2.004, 4.0, 5.652], [-2.023, 6.008, 7.049], [-1.966, 1.996, 7.063], [-2.027, 10.057, 7.068], [-10.04, 14.001, 7.064], [-10.012, 10.017, 7.113], [-6.056, 10.031, 7.116], [0.018, 5.991, 8.417], [-4.025, 6.061, 8.456], [-4.026, 10.044, 8.485], [-8.046, 13.955, 8.471], [0.026, 1.965, 8.521], [-8.042, 10.024, 8.589], [-0.056, 8.015, 9.774], [0.065, 4.024, 9.878], [-8.025, 15.936, 9.863], [-4.031, 8.061, 9.932], [-7.96, 12.046, 10.038], [-4.009, 11.989, 9.994], [-2.033, 4.078, 11.104], [-1.945, 8.108, 11.338], [-6.01, 7.966, 11.347], [2.04, 4.074, 11.494], [-10.108, 12.064, 11.345], [-5.963, 11.942, 11.511], [-2.347, 5.997, 12.514], [-2.008, 2.305, 12.712], [-9.895, 10.121, 12.868], [-5.833, 6.077, 12.968], [0.205, 0.511, 13.131], [-6.036, 9.782, 13.017], [1.637, 2.894, 13.752], [-8.459, 12.116, 14.167], [-3.57, 8.017, 14.15], [-6.022, 12.18, 14.372], [-8.071, 14.45, 14.473], [-3.926, 10.206, 14.353], [-3.755, 5.748, 14.52], [-1.295, 7.304, 14.594], [0.749, 5.07, 14.482], [-0.705, 2.607, 14.73], [-7.826, 10.02, 14.803], [-1.588, 4.817, 14.792], [-5.744, 7.862, 15.151], [-10.435, 12.778, 15.143], [3.135, 4.425, 15.719], [-1.879, 9.491, 15.712], [0.791, 7.053, 15.724], [-6.113, 14.23, 15.722], [-4.113, 11.917, 15.922], [-6.68, 11.525, 16.577], [-4.524, 9.199, 16.698], [-9.184, 13.94, 16.801], [-1.883, 6.853, 16.852], [0.476, 4.234, 16.717], [-9.06, 11.463, 17.399], [0.342, 1.846, 17.486], [-1.969, 4.356, 17.273], [-4.359, 6.587, 17.423], [-6.893, 9.212, 17.54], [-7.116, 13.497, 17.871], [2.402, 3.857, 17.963], [0.146, 6.261, 18.002], [-2.564, 8.841, 17.958], [-4.825, 11.161, 18.055], [-11.104, 11.945, 18.736], [-1.461, 2.421, 18.848], [-3.911, 4.73, 18.768], [-6.27, 7.264, 18.798], [-8.74, 9.644, 18.922], [-8.411, 12.293, 19.572], [1.172, 2.551, 19.701], [-1.198, 5.075, 19.63], [-3.643, 7.429, 19.612], [-6.133, 9.876, 19.785], [-8.345, 14.708, 20.476], [1.404, 5.069, 20.548], [-1.13, 7.479, 20.401], [-3.631, 10.11, 20.527], [-6.072, 12.417, 20.462], [-10.271, 12.601, 21.027], [-0.724, 3.246, 20.96], [-3.194, 5.513, 21.106], [-5.431, 7.906, 21.036], [-8.147, 10.471, 21.13]]}}, {"contact_face": "(100)", "contact_strains_percent": [1.3, -2.5], "area_angstrom2": 80.6, "formula": "Al21As44Ga20Ir40Si32", "electron_barrier_eV": 0.99, "hole_barrier_eV": 0.75, "interface_energy_J_per_m2": 1.62, "rough_electron_barriers_at_the_semiconductors_upper_and_lower_faces_from_the_field_in_its_middle_eV": [1.13, 0.85], "k_mesh": [4, 4, 1], "largest_force_eV_per_angstrom": 0.234, "relaxation_settled": true, "thickest_mixed_layer_angstrom": 0.0, "contact_atoms": 72, "contact_atoms_over_3.6_angstrom_from_the_semiconductors": 45, "structure_from_the_learned_potential": {"lattice_angstrom": [[4.015, 8.029, 0.0], [-8.029, 4.015, 0.0], [1.221, -2.469, 35.981]], "species": ["Ir", "Ir", "Ir", "Ir", "Ir", "Ir", "Ir", "Ir", "Si", "Si", "Si", "Si", "Si", "Si", "Si", "Si", "Ir", "Ir", "Ir", "Ir", "Ir", "Ir", "Ir", "Ir", "As", "As", "Al", "Al", "As", "As", "Al", "As", "Al", "Al", "As", "As", "As", "As", "As", "Ga", "Ga", "Ga", "Ga", "Ga", "As", "As", "As", "As", "As", "Al", "Al", "Al", "Al", "Al", "As", "As", "As", "As", "As", "Ga", "Ga", "Ga", "Ga", "Ga", "As", "As", "As", "As", "As", "Al", "Al", "Al", "Al", "Al", "As", "As", "As", "As", "As", "Ga", "Ga", "Ga", "Ga", "Ga", "As", "As", "As", "As", "As", "Al", "Al", "Al", "Al", "Al", "As", "As", "As", "As", "As", "Ga", "Ga", "Ga", "Ga", "Ga", "As", "As", "As", "Al", "As", "Ir", "Ir", "Ir", "Ir", "Ir", "Ir", "Ir", "Ir", "Si", "Si", "Si", "Si", "Si", "Si", "Si", "Si", "Ir", "Ir", "Ir", "Ir", "Ir", "Ir", "Ir", "Ir", "Si", "Si", "Si", "Si", "Si", "Si", "Si", "Si", "Ir", "Ir", "Ir", "Ir", "Ir", "Ir", "Ir", "Ir", "Si", "Si", "Si", "Si", "Si", "Si", "Si", "Si"], "cartesian_positions_angstrom": [[0.173, 3.972, -15.206], [-2.018, 6.035, -15.196], [0.876, 6.967, -15.221], [-2.83, 3.023, -15.196], [-1.724, 10.109, -15.16], [-4.764, 9.037, -15.17], [3.839, 7.972, -15.164], [-5.11, 5.015, -15.14], [-4.018, 6.909, -14.198], [1.864, 8.917, -14.188], [-7.124, 5.831, -14.143], [-1.034, 8.005, -14.119], [-1.596, 4.414, -13.426], [-3.632, 10.486, -13.393], [-4.592, 3.49, -13.364], [1.471, 5.29, -13.373], [0.275, 3.361, -12.443], [-2.111, 6.59, -12.439], [0.717, 7.432, -12.447], [-4.331, 8.499, -12.368], [-2.703, 2.452, -12.374], [-1.668, 9.647, -12.327], [-5.198, 5.732, -12.313], [-0.644, 0.405, -12.318], [-6.507, 3.916, -11.35], [-3.229, 4.691, -11.211], [-0.277, 5.563, -11.084], [2.708, 6.39, -10.969], [-5.998, 7.71, -10.809], [-2.664, 7.989, -10.627], [-0.75, 2.269, -10.567], [1.322, 8.782, -10.54], [-1.905, 10.132, -9.658], [-5.662, 5.68, -9.512], [0.17, 5.981, -8.68], [-4.155, 10.134, -8.639], [-3.58, 5.995, -8.427], [-3.895, 2.06, -8.422], [0.177, 1.998, -8.387], [-0.078, 7.988, -7.19], [-4.066, 8.057, -7.166], [0.056, 4.116, -7.14], [3.921, 7.983, -7.074], [-3.973, 4.055, -6.975], [-6.063, 4.013, -5.656], [2.018, 4.029, -5.663], [1.924, 8.016, -5.673], [-1.927, 4.01, -5.635], [-2.045, 8.036, -5.699], [-2.007, 10.037, -4.256], [-6.022, 6.022, -4.256], [2.007, 6.022, -4.256], [-2.007, 2.007, -4.256], [-2.007, 6.022, -4.256], [0.0, 10.037, -2.844], [-4.015, 6.022, -2.844], [-4.015, 10.037, -2.844], [0.0, 2.007, -2.844], [0.0, 6.022, -2.844], [-4.015, 4.015, -1.422], [-4.015, 8.029, -1.422], [0.0, 0.0, -1.422], [0.0, 4.015, -1.422], [0.0, 8.029, -1.422], [-6.022, 4.015, 0.0], [2.007, 4.015, 0.0], [2.007, 8.029, 0.0], [-2.007, 4.015, 0.0], [-2.007, 8.029, 0.0], [-2.007, 10.037, 1.411], [-6.022, 6.022, 1.411], [2.007, 6.022, 1.411], [-2.007, 2.007, 1.411], [-2.007, 6.022, 1.411], [0.0, 10.037, 2.822], [-4.015, 6.022, 2.822], [-4.015, 10.037, 2.822], [0.0, 2.007, 2.822], [0.0, 6.022, 2.822], [-4.015, 4.015, 4.245], [-4.015, 8.029, 4.245], [0.0, 0.0, 4.245], [0.0, 4.015, 4.245], [0.0, 8.029, 4.245], [-6.023, 3.952, 5.729], [1.995, 4.023, 5.62], [2.02, 8.023, 5.656], [-2.004, 4.009, 5.713], [-2.006, 8.03, 5.666], [-6.042, 6.048, 7.022], [2.04, 6.004, 7.056], [-2.082, 6.063, 7.098], [-1.96, 1.968, 7.108], [-2.019, 9.933, 7.208], [-4.121, 6.36, 8.425], [0.04, 5.963, 8.45], [-4.064, 10.355, 8.494], [0.104, 9.668, 8.585], [0.022, 2.201, 8.589], [-4.12, 4.023, 8.809], [0.028, 4.085, 10.224], [-0.183, 0.657, 10.393], [0.94, 6.643, 10.54], [-4.532, 9.716, 10.73], [-5.764, 3.415, 10.767], [-2.728, 4.544, 10.811], [-2.225, 7.986, 11.154], [0.57, 9.238, 11.202], [-5.385, 6.694, 11.416], [1.707, 4.899, 12.262], [2.468, 7.938, 12.286], [-6.608, 4.857, 12.489], [-3.213, 6.204, 12.487], [-2.848, 10.107, 12.491], [-3.969, 3.26, 12.516], [-0.326, 7.178, 12.515], [-1.121, 4.127, 12.516], [-1.977, 2.086, 13.32], [0.762, 2.976, 13.366], [-4.165, 8.289, 13.385], [-0.942, 9.228, 13.523], [1.415, 6.576, 14.127], [-3.696, 11.637, 14.221], [-1.528, 5.75, 14.243], [-4.662, 4.819, 14.275], [2.059, 4.477, 15.139], [2.365, 8.539, 15.171], [-3.504, 6.67, 15.228], [-6.726, 5.542, 15.228], [-3.84, 2.616, 15.253], [-2.944, 9.575, 15.248], [-0.868, 3.582, 15.251], [-0.477, 7.652, 15.306], [3.106, 6.402, 16.235], [0.155, 5.482, 16.272], [-5.874, 3.427, 16.233], [-2.833, 4.522, 16.249], [-2.344, 7.977, 17.012], [-5.372, 6.893, 16.927], [0.649, 9.041, 17.014], [-0.386, 1.942, 16.985], [-3.383, 6.064, 18.023], [-6.445, 5.014, 17.996], [-0.348, 7.094, 18.046], [2.592, 8.058, 17.982], [-3.118, 10.067, 18.031], [1.92, 5.047, 17.97], [-4.05, 3.102, 18.052], [-1.027, 4.093, 18.03], [-4.135, 8.147, 19.025], [0.93, 3.116, 19.018], [-1.11, 9.235, 19.055], [-2.083, 2.194, 19.053], [-1.551, 5.712, 19.79], [-4.626, 4.684, 19.81], [1.412, 6.647, 19.752], [-3.641, 11.666, 19.775]]}, "structure_relaxed_in_r2scan": {"lattice_angstrom": [[4.015, 8.029, 0.0], [-8.029, 4.015, 0.0], [1.168, -2.435, 36.051]], "species": ["Ir", "Ir", "Ir", "Ir", "Ir", "Ir", "Ir", "Ir", "Si", "Si", "Si", "Si", "Si", "Si", "Si", "Si", "Ir", "Ir", "Ir", "Ir", "Ir", "Ir", "Ir", "Ir", "As", "As", "Al", "Al", "As", "As", "Al", "As", "Al", "Al", "As", "As", "As", "As", "As", "Ga", "Ga", "Ga", "Ga", "Ga", "As", "As", "As", "As", "As", "Al", "Al", "Al", "Al", "Al", "As", "As", "As", "As", "As", "Ga", "Ga", "Ga", "Ga", "Ga", "As", "As", "As", "As", "As", "Al", "Al", "Al", "Al", "Al", "As", "As", "As", "As", "As", "Ga", "Ga", "Ga", "Ga", "Ga", "As", "As", "As", "As", "As", "Al", "Al", "Al", "Al", "Al", "As", "As", "As", "As", "As", "Ga", "Ga", "Ga", "Ga", "Ga", "As", "As", "As", "Al", "As", "Ir", "Ir", "Ir", "Ir", "Ir", "Ir", "Ir", "Ir", "Si", "Si", "Si", "Si", "Si", "Si", "Si", "Si", "Ir", "Ir", "Ir", "Ir", "Ir", "Ir", "Ir", "Ir", "Si", "Si", "Si", "Si", "Si", "Si", "Si", "Si", "Ir", "Ir", "Ir", "Ir", "Ir", "Ir", "Ir", "Ir", "Si", "Si", "Si", "Si", "Si", "Si", "Si", "Si"], "cartesian_positions_angstrom": [[0.29, 3.945, -15.261], [-1.922, 6.027, -15.261], [0.916, 6.994, -15.271], [-2.623, 3.032, -15.239], [-1.618, 10.112, -15.224], [-4.835, 8.98, -15.218], [3.879, 7.89, -15.31], [-4.95, 4.972, -15.203], [-3.961, 6.889, -14.245], [1.977, 8.921, -14.273], [-6.992, 5.757, -14.21], [-1.003, 7.999, -14.218], [-1.371, 4.415, -13.462], [-3.649, 10.376, -13.523], [-4.453, 3.336, -13.393], [1.461, 5.468, -13.443], [0.609, 3.431, -12.458], [-2.038, 6.583, -12.501], [0.779, 7.628, -12.449], [-4.58, 8.445, -12.392], [-2.408, 2.481, -12.453], [-1.773, 9.508, -12.446], [-4.993, 5.53, -12.349], [-0.391, 0.414, -12.533], [-6.362, 3.787, -11.427], [-3.01, 4.59, -11.268], [-0.18, 5.749, -11.092], [2.741, 6.634, -11.052], [-6.204, 8.297, -10.473], [-2.774, 7.978, -10.722], [-0.472, 2.042, -10.677], [1.347, 8.982, -10.43], [-2.085, 10.134, -9.701], [-5.356, 6.05, -9.923], [-0.826, 5.965, -8.566], [-4.247, 10.18, -8.616], [-3.457, 6.009, -8.331], [-4.055, 1.993, -8.503], [0.505, 1.976, -8.474], [-0.128, 7.99, -7.132], [-4.019, 8.132, -7.129], [-0.006, 4.027, -7.173], [3.998, 8.044, -7.11], [-3.934, 4.001, -7.001], [-6.021, 4.004, -5.675], [1.998, 4.043, -5.709], [1.952, 8.025, -5.722], [-1.934, 3.969, -5.63], [-2.054, 8.061, -5.636], [-2.007, 10.037, -4.256], [-6.022, 6.022, -4.256], [2.007, 6.022, -4.256], [-2.007, 2.007, -4.256], [-2.007, 6.022, -4.256], [0.0, 10.037, -2.844], [-4.015, 6.022, -2.844], [-4.015, 10.037, -2.844], [0.0, 2.007, -2.844], [0.0, 6.022, -2.844], [-4.015, 4.015, -1.422], [-4.015, 8.029, -1.422], [0.0, 0.0, -1.422], [0.0, 4.015, -1.422], [0.0, 8.029, -1.422], [-6.022, 4.015, 0.0], [2.007, 4.015, 0.0], [2.007, 8.029, 0.0], [-2.007, 4.015, 0.0], [-2.007, 8.029, 0.0], [-2.007, 10.037, 1.411], [-6.022, 6.022, 1.411], [2.007, 6.022, 1.411], [-2.007, 2.007, 1.411], [-2.007, 6.022, 1.411], [0.0, 10.037, 2.822], [-4.015, 6.022, 2.822], [-4.015, 10.037, 2.822], [0.0, 2.007, 2.822], [0.0, 6.022, 2.822], [-4.015, 4.015, 4.245], [-4.015, 8.029, 4.245], [0.0, 0.0, 4.245], [0.0, 4.015, 4.245], [0.0, 8.029, 4.245], [-6.027, 3.96, 5.707], [1.997, 4.028, 5.618], [2.021, 8.035, 5.639], [-2.0, 4.012, 5.703], [-2.01, 8.025, 5.663], [-6.062, 6.048, 7.021], [2.039, 6.021, 7.044], [-2.066, 6.053, 7.111], [-1.95, 1.977, 7.109], [-2.0, 9.945, 7.185], [-4.132, 6.347, 8.412], [0.058, 5.982, 8.46], [-4.049, 10.44, 8.465], [0.108, 9.681, 8.548], [0.031, 2.198, 8.595], [-4.159, 4.019, 8.869], [0.091, 4.11, 10.197], [-0.182, 0.574, 10.354], [0.998, 6.693, 10.562], [-4.532, 9.539, 10.608], [-5.719, 3.335, 10.832], [-2.602, 4.567, 10.755], [-2.222, 7.972, 11.136], [0.639, 9.269, 11.2], [-5.352, 6.656, 11.363], [1.726, 4.901, 12.258], [2.509, 7.995, 12.355], [-6.626, 4.823, 12.48], [-3.158, 6.174, 12.496], [-3.0, 10.064, 12.474], [-3.827, 3.309, 12.485], [-0.28, 7.251, 12.535], [-1.048, 4.082, 12.518], [-1.95, 2.081, 13.373], [0.833, 2.96, 13.372], [-4.156, 8.197, 13.409], [-0.974, 9.343, 13.488], [1.43, 6.565, 14.107], [-3.666, 11.594, 14.241], [-1.49, 5.752, 14.213], [-4.603, 4.804, 14.265], [2.02, 4.431, 15.15], [2.382, 8.498, 15.205], [-3.452, 6.677, 15.258], [-6.71, 5.513, 15.229], [-3.697, 2.624, 15.235], [-2.957, 9.529, 15.24], [-0.813, 3.596, 15.246], [-0.456, 7.688, 15.316], [3.115, 6.373, 16.241], [0.164, 5.522, 16.287], [-5.815, 3.375, 16.198], [-2.786, 4.554, 16.252], [-2.304, 7.976, 17.038], [-5.358, 6.877, 16.934], [0.692, 9.05, 17.018], [-0.351, 1.952, 16.993], [-3.37, 6.057, 18.046], [-6.435, 4.974, 17.994], [-0.291, 7.125, 18.063], [2.644, 8.06, 18.008], [-3.106, 10.058, 17.994], [1.913, 5.046, 17.987], [-3.952, 3.124, 18.026], [-0.982, 4.123, 18.027], [-4.123, 8.141, 19.0], [0.96, 3.099, 19.025], [-1.074, 9.274, 19.055], [-2.02, 2.198, 19.065], [-1.575, 5.768, 19.817], [-4.593, 4.61, 19.798], [1.458, 6.716, 19.768], [-3.553, 11.644, 19.766]]}}], "notes_on_the_results": {"notes": ["the search could add or remove atoms at the chemical potentials given, as if from a reservoir, and the interface energy includes what that gained; had the two crystals been their only source, with pure elements left over or the alloy's proportions shifted, the same cells would give 1.91 J/m², or less if those elements reacted in turn", "the learned potential has this contact's own cell up to 5% from r²SCAN's, so its choice of cells, and the strain energy that the interface energy rests on, are less sure", "along (001) this ordered alloy is a stack of pure planes, and the search tried only three of each face's four endings, so which parent compound's layer meets the contact, and a surplus of up to a plane, may come from that limit or from only a slight preference"]}, "run_times": ["structure search with the learned potential PET-MAD, 4 runs (157 to 180 atoms): 568 to 1,173 s each on 16 vCPUs (AMD EPYC, Intel Xeon).", "r²SCAN relaxation in our DFT code, 3 runs (157 to 180 atoms): 339 to 793 s each on 16 vCPUs (AMD EPYC).", "r²SCAN single point in our DFT code (169 atoms): 623 s on 60 vCPUs (Intel Xeon).", "r²SCAN single point in our DFT code (180 atoms): 185 s on 60 vCPUs (Intel Xeon).", "r²SCAN single point in our DFT code (157 atoms): 333 s on 16 vCPUs (AMD EPYC)."]}